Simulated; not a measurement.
{"formula": "YPS4", "space_group": "I4_1/acd", "property": "point defect", "of": {"defect": "Cr on Y's site", "site": ["Y", "8a", 0, 0.25, 0.375]}, "method": {"name": "HSE06 supercell at one k-point, with the atoms held where r²SCAN left them after a search in PBEsol, and corrected for its size", "program": "VASP 6.6.1, with our DFT code for the band gap and the permittivities, and pydefect 0.10.1 for the correction", "known_error": "Twelve levels of V to Ni in five semiconductors, none an oxide or halide, lay 0.2 eV too near the valence band on average and up to 0.75."}, "notes": ["Only the nearest neighbours are listed, so longer bonds may be left out.", "The remaining notes are on the crystal's structure and ground state.", "The gap in r²SCAN is typically 20 to 30% too narrow, by our tests."], "caution": "Some of these results are doubtful; see the notes after them.", "values": {"host_band_gap_eV": 3.21, "stable_charges": [0, -1, -3], "further_charges_may_be_stable": true, "transition_levels": [{"charges": "0/-1", "above_valence_band_eV": 1.39, "below_conduction_band_eV": 1.81}, {"charges": "-1/-3", "above_valence_band_eV": 3.17, "below_conduction_band_eV": 0.04}]}, "structure": {"origin_choice": 2, "cell": {"a": 10.74, "c": 19.095}, "sites": [["Y", "8a", 0, 0.25, 0.375], ["Y", "8b", 0, 0.25, 0.125], ["P", "16e", 0.0377, 0, 0.25], ["S", "32g", 0.0661, 0.0043, 0.8391], ["S", "32g", 0.0882, 0.1133, 0.0034]], "relaxed_in": "r²SCAN", "starting_structure": "a measured one from the Crystallography Open Database"}, "ground_state": {"method": "r²SCAN", "program": "our DFT code", "energy_above_hull_meV_per_atom": 0, "magnetic_order": "none"}, "notes_on_the_results": {"notes": ["Charges from +4 to −3 were calculated, in a supercell of 48 atoms whose images lie 10.7 Å apart. There, at one mean-value k-point, away from Γ, VASP relaxed 51 defect structures with PBEsol, and then, with r²SCAN, the best at each charge that the defect held. A relaxation stops, often at its first step in the second functional, once it is predicted to gain under 4 meV more in the first or 8 meV in the second, and that gain is counted. One that runs out of steps may have up to 50 meV left. The size correction (after Kumagai and Oba) uses a static permittivity of 10.3 to 11.8 by axis. Of two sites it is on the one that is lowest at a charge of +3, by 0.18 eV in PBEsol. Its other charges were started only there, and on another site its levels may differ.", "VASP then ran HSE06 on seven of the defect's structures and on the perfect cell, with the atoms held. Those are the states that were stable in r²SCAN or might become so, with any other spin that lay lowest in PBEsol but that neither of the two could hold, and the hybrid hasn't tested any other charge. The valence-band top is the perfect cell's highest level, moved by r²SCAN's step from its k-point to the true top, and the gap of 3.2 eV is HSE06's by our DFT code.", "As the Fermi level rises through the gap, the defect's charge goes from 0 to −1, then −3. (0/−1) lies 1.39 eV above the valence-band top and 1.81 eV below the conduction-band bottom. (−1/−3) lies 3.17 eV above the valence-band top and 0.04 eV below the conduction-band bottom. It takes more than one electron at once (negative U), and there the charge −2 lies 0.13 eV higher. No positive state was found to be stable in the gap (though the crossing (+2/0) lies only 0.03 eV inside the valence band).", "Counting from the valence-band top, the study from r²SCAN's energies, in the same gap, has (+2/+1) at 0.15 eV; (+1/0) at 0.22 eV; (0/−1) at 1.72 eV; (−1/−2) at 3.12 eV; (−2/−3) at 3.12 eV.", "At a charge of 0, with three unpaired electrons and 91% of the atoms' spin on one Cr, it has 5 S at 2.36 to 2.47 Å, where Y had 8 S at 2.82 to 3.01 Å (of which 3 S are now 3.65 to 4.09 Å away), and lies 0.9 Å off the site. At a charge of −1, with four unpaired electrons and 96% of the atoms' spin on one Cr, it has 5 S at 2.48 to 2.64 Å, where Y had 8 S at 2.82 to 3.01 Å (of which 3 S are now 3.68 to 4.04 Å away), and lies 0.9 Å off the site. At a charge of −3, with four unpaired electrons and 94% of the atoms' spin on one Cr, it has 4 S at 2.31 to 2.49 Å, where Y had 8 S at 2.82 to 3.01 Å (of which 4 S are now 3.39 to 4.63 Å away), and lies 1.5 Å off the site, and one S atom has moved 0.9 Å off its site.", "Where Cr has a partly filled d or f shell, its levels are less sure, since its structures and spins come from semilocal functionals, and a hybrid too can misplace such a shell. At a charge of +4 a state with five unpaired electrons lay lowest in PBEsol, but had some of its charge in a band. So the one that was kept, with one unpaired electron, may be an excited state, and that charge more stable than it seems. That near the conduction-band bottom, and at so high a charge, (−1/−3) may not lie in the gap at all, given the error of the correction for the cell's size.", "These further numbers aren't settled. A state at a charge of +4 isn't counted, since a carrier is held only weakly or loosely, and a distortion that wasn't calculated might trap it. If it is counted, then by HSE06's own states, at +4, +2, +1, 0, −1, −2 and −3, the uncounted state at a charge of +4 misses being stable by 0.11 eV. The energy of so spread a hole depends on the cell. At its one k-point, the perfect crystal's highest filled level lies 0.14 eV below the valence-band top, and the hole gains up to 0.12 eV by exchange with itself.", "In r²SCAN another spin lay about as low at a charge of +2, +1 and −2. The hybrid may not have been run with that spin, so such a charge may be more stable than it seems here.", "In the study in r²SCAN, the last electron at a charge of −3 is bound hardly more deeply, if at all, than one that traps itself in the perfect crystal, which gains perhaps 0.21 eV with its self-interaction avoided. So it may belong or pass to the host, and that charge may not be stable. HSE06 often makes so wide a gap too narrow, by a few tenths of an eV or, in the widest, by over 2 eV, so levels may lie further from one edge or both than is given, and one just inside the true gap may be missed.", "The remaining notes are on the crystal's structure and ground state.", "Only estimates put some other structures of this formula higher, so one may still be lower. They rest on stored DFT results in our DFT code's r²SCAN+rVV10, shifted by a fit to the scale of our DFT code's r²SCAN. Only the shift depends on structures that a learned potential relaxed."]}, "run_times": {"this_property": ["Our DFT code, r²SCAN single point (48 atoms, 16 k-points): 24 s on 4 vCPUs (Intel Xeon).", "Our DFT code, HSE06 single point with band energies (48 atoms, 2×2×2 k-mesh, bands at 2 k-points): 3.5 min on 32 vCPUs (Intel Xeon).", "Our DFT code, r²SCAN single point with band energies (48 atoms, 16 k-points, bands at 4 k-points): 15 s on 16 vCPUs (Intel Xeon).", "Our DFT code, r²SCAN DFPT Γ-point phonons, permittivity and Born charges with their ground state (48 atoms, 16 k-points, further k-points of its own for the field's response): 2.5 min on 16 vCPUs (AMD EPYC).", "pydefect, finite-size charge corrections, 64 runs: 1 to 3 s each on 4 vCPUs, summing to 2.4 min.", "Its runs, timed or not, include those on the perfect crystal, and the semilocal search for the defect's structures."]}}